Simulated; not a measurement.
{"formula": "Sr5Au2In", "space_group": "I4/mcm", "property": "relaxed structure and formation energy", "method": {"name": "r²SCAN", "program": "dft", "known_error": "On alloys and other crystals with few anions or none in our tests, it missed measured formation enthalpies by 0.05 eV per atom and volumes by 1.5% on average. Its competing phases and elements may have used any of our builds. Put on one zero, their energies agreed within 0.13 meV per atom in nine of ten, but about one magnetic run in fifty ended in another state."}, "notes": ["A learned potential took the relaxation's first steps, and DFT finished it. No distortion of lower symmetry was looked for, except any that an order of spins or orbitals brings, so the crystal may be unstable against one.", "The values with spin–orbit coupling rest on a further run, with no atom moved. All the others leave it out.", "The hull is built from a list of measured and predicted phases of these elements, in the same method. Most of those were relaxed by a learned potential and then loosely by DFT, which in a few left the potential's cell as it was.", "In our tests the cohesive energies of 22 transition metals missed by 0.4 eV per atom on average, and a compound carries its elements' errors in proportion.", "The states at the Fermi level are averaged over about 0.1 eV.", "A label such as Sr1 counts that element's sites, in the structure's order.", "The formation energy is relative to fcc Sr (ferromagnetic in r²SCAN, unlike the real metal; the moments lower that metal by about 8 meV per Sr atom), fcc Au and tetragonal In.", "Our list of phases has no other structure of this formula, so none was compared."], "structure": {"cell": {"a": 8.507, "c": 15.589}, "sites": [["Sr", "4c", 0, 0, 0], ["Sr", "16l", 0.1701, 0.6701, 0.1391], ["Au", "8h", 0.376, 0.876, 0], ["In", "4a", 0, 0, 0.25]], "relaxed_in": "r²SCAN", "before_relaxation": {"source": "a calculated one from the Alexandria database", "space_group": "I4/mcm", "cell": {"a": 8.558, "c": 15.575}, "sites": [["Sr", "4c", 0, 0, 0], ["Sr", "16l", 0.1683, 0.6683, 0.1399], ["Au", "8h", 0.3732, 0.8732, 0], ["In", "4a", 0, 0, 0.25]]}}, "values": {"formation_energy_eV_per_atom": -0.612, "energy_above_hull_meV_per_atom": 0, "cohesive_energy_eV_per_atom": 2.89, "band_gap_eV": 0.0, "states_at_fermi_level_per_eV_per_atom": 0.62, "unenhanced_sommerfeld_coefficient_mJ_per_K2_per_mol_of_atoms": 1.45, "density_g_per_cm3": 5.58, "volume_Å3_per_atom": 35.25, "magnetic_order": "none", "formation_energy_with_spin_orbit_eV_per_atom": -0.617, "band_gap_with_spin_orbit_eV": 0.0, "states_at_fermi_level_with_spin_orbit_per_eV_per_atom": 0.67, "dimensions_of_bonding": 3, "is_polar": false, "nearest_neighbours_Å": {"Au–Au": 2.98, "Sr–Au": 3.29, "Sr–In": 3.6}, "neighbours": {"Sr1": "4 Au at 3.37 Å, 8 Sr at 3.83 Å and 2 In at 3.90 Å", "Sr2": "3 Au (1 at 3.29 and 2 at 3.33 Å), 2 In at 3.60 Å and 4 Sr (2 at 3.83, 1 at 3.96 and 1 at 4.09 Å)", "Au": "1 Au at 2.98 Å and 8 Sr (2 at 3.29, 4 at 3.33 and 2 at 3.37 Å)", "In": "10 Sr (8 at 3.60 and 2 at 3.90 Å)"}, "lowest_mixture_of_other_formulas": [{"formula": "Sr3Au2", "space_group": "R-3", "share_of_atoms": 0.625, "formation_energy_eV_per_atom": -0.693, "structure_is_from": "the Materials Project"}, {"formula": "Sr28In11", "space_group": "Imm2", "share_of_atoms": 0.212, "formation_energy_eV_per_atom": -0.388, "structure_is_from": "the Materials Project"}, {"formula": "Sr3In2", "space_group": "C2/c", "share_of_atoms": 0.163, "formation_energy_eV_per_atom": -0.484, "structure_is_by_analogy": true}], "energy_above_that_mixture_meV_per_atom": -18}, "notes_on_the_results": {"notes": ["The relaxed crystal is itself among the listed phases, one from Alexandria.", "No lower state came from starting with parallel or opposed spins. The relaxation ended with a net 0.30 μB in its cell of 16 atoms, which counts as only a trace, so the final run had no spin."]}, "run_times": {"relaxation_and_ground_state": ["The learned potential PET-MAD, first guess at the structure, which DFT may not use (16 atoms): 13 s on 4 vCPUs (AMD EPYC).", "r²SCAN single point, 3 runs (16 atoms): from 12 s (75 k-points, light settings) to 28 s (16 k-points, spin-polarised) on 4 vCPUs (AMD EPYC), summing to 53 s.", "r²SCAN single point, 7 runs (spin-polarised, light settings): from 11 s to 62 s (both of those: 16 atoms, 75 k-points) on 16 vCPUs (AMD EPYC), summing to 3.1 min.", "r²SCAN relaxation, 3 runs (16 atoms): from 18 s (200 k-points, 3 steps) to 31 s (75 k-points, spin-polarised, 4 steps) on 16 vCPUs (AMD EPYC), summing to 79 s.", "r²SCAN single point with band energies (16 atoms, 75 k-points, bands at 61 k-points): 17 s on 16 vCPUs (AMD EPYC).", "r²SCAN single point with density of states (16 atoms, 32 k-points, 256-point k-mesh for the density of states): 11 s on 16 vCPUs (AMD EPYC).", "r²SCAN+SOC single point with density of states (16 atoms, 32 k-points, 256-point k-mesh for the density of states): 38 s on 16 vCPUs (AMD EPYC).", "Together these used 92 vCPU-minutes."]}}